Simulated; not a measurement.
{"formula": "BaAgN", "space_group": "C2/m", "property": "lattice thermal conductivity", "of": {"temperature_K": 300}, "method": {"name": "the phonons' Boltzmann equation with three-phonon, four-phonon and isotope scattering but none by electrons, and wave-like tunnelling between branches, on forces from r²SCAN+rVV10", "program": "The DFT code, phono3py 4.13 and FourPhonon 1.3, with our own scripts for the force constants", "known_error": "In our test on six metals, against the lattice's part in published calculations that have the electrons' scattering, three came within 15% and three were about 2 to 4 times too high, and four carbides and nitrides that we checked for their high values were 4 to 9 times too high."}, "notes": ["The crystal is taken as perfectly ordered, and any mixing of its elements on one kind of site, as in a solid solution, would usually lower the conductivity, and greatly if their masses differ widely.", "The conductivity is a mean over directions, for the perfect lattice as it is at 0 K, whether or not that survives to this temperature.", "The force constants were fitted to the forces in 244 randomly displaced supercells, without the long-range forces of Born charges, which need a gap.", "The strongest bonds set the cubic forces' share, which says little of a loosely held atom.", "The carriers' medians are weighted by the heat that each mode carries, and that of the free path needn't be the product of the other two. These medians follow whichever modes still carry the heat, so more scattering can raise them.", "Branches are counted from the lowest at each wavevector.", "The phonons' mesh has 1,890 wavevectors, and a listed mode's share of the heat is that of all its equivalent wavevectors together. The modes nearest Γ also stand for the longer waves that the mesh misses, so their shares, and those of the lowest frequencies, depend on the mesh. The four-phonon rates are sampled at random, so the lifetime and share of a mode that is scattered mostly that way can be far off.", "Tunnelling between branches is in the conductivity, and is left out of the shares of the heat and of the medians.", "The heat capacity and the diffusivity too are the vibrations' alone.", "The supercells' electrons are smeared by 0.2 eV, which weakens any anomaly that comes from the Fermi surface.", "Wavevectors q are in the reciprocal axes of the conventional cell."], "caution": "Some of these results are doubtful; see the notes after them.", "values": {"conductivity_W_per_m_K": 1.2, "conductivity_by_axis_W_per_m_K": {"a": 1.6, "b": 1.1, "c": 0.96}, "principal_conductivities_W_per_m_K": [0.96, 1.1, 1.6], "isotopically_pure_conductivity_W_per_m_K": 1.2, "conductivity_in_100_nm_grains_W_per_m_K": 0.96, "conductivity_by_axis_within_one_100_nm_grain_W_per_m_K": {"a": 1.3, "b": 0.9, "c": 0.68}, "frequency_below_which_heat_is_carried_in_100_nm_grains_cm-1": {"50%": 45, "90%": 121}, "percent_of_heat_by_the_lowest_three_branches_in_100_nm_grains": 54, "lattice_thermal_diffusivity_mm2_per_s": 0.76, "isochoric_heat_capacity_MJ_per_m3_K": 1.6, "heat_carriers": {"median_free_path_nm": 11, "median_speed_km_per_s": 1.5, "median_lifetime_ps": 6.7, "percent_of_heat_capacity_that_carries_half_the_heat": 1.3}, "frequency_below_which_heat_is_carried_cm-1": {"50%": 35, "90%": 102}, "percent_of_heat_by_frequency_cm-1": {"0 to 20": 24, "20 to 40": 32, "40 to 60": 11, "60 to 80": 15, "80 to 100": 7, "100 to 120": 3, "120 to 140": 1, "140 to 160": 1, "160 to 180": 1, "over 180": 5}, "percent_of_heat_by_branch": {"1": 18, "2": 16, "3": 30, "4": 6, "5": 5, "6": 6, "7 to 18": 20}, "modes_that_carry_the_most_heat": [{"branch": 3, "at": "q = (0, 0, 1/9)", "equivalent_wavevectors": 2, "frequency_cm-1": 14, "speed_km_per_s": 2.8, "lifetime_ps": 150, "percent_of_heat": 5.2}, {"branch": 3, "at": "q = (0, 1/15, 0)", "equivalent_wavevectors": 2, "frequency_cm-1": 17, "speed_km_per_s": 3.3, "lifetime_ps": 61, "percent_of_heat": 3.1}, {"branch": 3, "at": "q = (1/7, 0, 0)", "equivalent_wavevectors": 2, "frequency_cm-1": 24, "speed_km_per_s": 3.8, "lifetime_ps": 28, "percent_of_heat": 2.4}, {"branch": 3, "at": "q = (1/7, 1/15, 0)", "equivalent_wavevectors": 4, "frequency_cm-1": 28, "speed_km_per_s": 3.6, "lifetime_ps": 19, "percent_of_heat": 2.2}, {"branch": 3, "at": "q = (1/7, 0, −1/9)", "equivalent_wavevectors": 2, "frequency_cm-1": 23, "speed_km_per_s": 3.5, "lifetime_ps": 24, "percent_of_heat": 1.6}, {"branch": 3, "at": "q = (0, 1/15, 1/9)", "equivalent_wavevectors": 4, "frequency_cm-1": 23, "speed_km_per_s": 3.2, "lifetime_ps": 14, "percent_of_heat": 1.2}, {"branch": 3, "at": "q = (1/7, 1/15, 1/9)", "equivalent_wavevectors": 4, "frequency_cm-1": 35, "speed_km_per_s": 3.4, "lifetime_ps": 14, "percent_of_heat": 1.1}, {"branch": 1, "at": "q = (0, 1/15, 1/9)", "equivalent_wavevectors": 4, "frequency_cm-1": 10, "speed_km_per_s": 1.4, "lifetime_ps": 68, "percent_of_heat": 1.1}], "heat_capacity_weighted_anharmonic_linewidth_percent_of_frequency": 4.5, "cubic_forces_at_classical_thermal_displacements_percent_of_harmonic": 29, "four_phonon_percent_of_heat_carrying_phonons_scattering": 17, "tunnelling_percent_of_conductivity": 8}, "structure": {"cell": {"a": 8.112, "b": 4.486, "c": 7.967, "beta": 105.46}, "sites": [["Ag", "4i", 0.1612, 0, -0.0097], ["Ba", "4i", 0.4128, 0, 0.6932], ["N", "4i", 0.0781, 0, 0.5387]], "relaxed_in": "r²SCAN+rVV10", "starting_structure": "a calculated one from the Alexandria database"}, "ground_state": {"method": "r²SCAN+rVV10", "program": "dft", "energy_above_hull_meV_per_atom": 69, "magnetic_order": "none"}, "notes_on_the_results": {"notes": ["The direction of the lowest principal value lies 1° from c.", "In r²SCAN+rVV10 the crystal has no gap, or one of under 0.1 eV. Heat that electrons carry, which is most of a good metal's, is left out, and so is their scattering of phonons. In our test, InAs, InSb and black phosphorus, whose calculated gaps are under 0.1 eV, came within 13% of their measured conductivities. Cu, TiC and θ-TaN came within 15% of the lattice's part in published calculations that have that scattering, but W was 4 times as high. Al was about 2 to 3.5 times as high as published even without it. TiN, HfN, TaC and NbC, which were checked for their high values, were 4 to 9 times as high as published lattice parts.", "The conductivity would be 24% higher without four-phonon scattering, and unchanged in the relaxation-time approximation.", "Our own correction for the longest sound waves, which phono3py's mesh samples poorly, gives 11% of the conductivity.", "The grains' walls are taken to scatter every phonon. The conductivity in grains includes 0.10 W/(m K) of tunnelling, which was calculated again with the walls' scattering added to the modes' widths. The values by axis within one grain include tunnelling.", "Tunnelling isn't calculated again for the mean values without four-phonon scattering and with one isotope of each element, but is held at 0.10 W/(m K).", "By the fitted force constants, the lowest optical mode at Γ is 58 cm⁻¹, moving the atoms mostly along c, with 99% of its kinetic energy on Ag; and the lowest mode of the waves that double the cell, at q = (0, 0, 1/2), is 35 cm⁻¹, moving the atoms mostly along a, with 84% of its kinetic energy on Ba. Under 40 cm⁻¹ the fit can be off by tens of cm⁻¹, and can hide a weak instability. A mode can be low because its atoms are heavy, so these shares needn't show which atom is held most loosely.", "At 300 K its phonons are strongly damped. Heat then also shifts their frequencies, which is left out, and can change the value by a third or more.", "The fitted force constants give no imaginary phonon.", "Its harmonic spectrum, by frozen waves, isn't settled, since shifts of the atoms by about 0.003 Å changed the energy or the moments by more than harmonic forces allow. So its stability isn't known, and the same may have spoilt the numbers here."]}, "run_times": {"this_property": ["Drawing of randomly displaced supercells: 2 s on 4 vCPUs (AMD EPYC).", "r²SCAN+rVV10 single point, 248 runs: from 6 s (18 atoms, 36 k-points) to 83 s (30 atoms, 36 k-points) on 16 vCPUs, summing to 89 min.", "phono3py and FourPhonon, phonon Boltzmann transport with three-phonon scattering and randomly sampled four-phonon processes, after a fit of force constants to given forces (6 atoms, 1,890 three-phonon q-points): 5.1 min on 16 vCPUs (AMD EPYC).", "Together these used 25 vCPU-hours."]}}